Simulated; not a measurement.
{"formula": "ScTiFe2", "space_group": "P4/mmm", "property": "Bader charges", "method": {"name": "r²SCAN, with Bader's analysis of the density", "program": "our DFT code", "known_error": "In our tests on over 100 crystals, our DFT code's and VASP's mean charges of an element differed by 0.01 e in the median, and by about 0.3 e at most, in perchlorates, where our DFT code's match a calculation with all the electrons."}, "notes": ["A Bader charge is not an oxidation state: in a salt it's usually smaller, and in an alloy it also counts how the atoms share the space.", "Our own script averages the atoms' charges, and gives any maximum of the density on a bond between two like atoms of a non-metal or metalloid to those atoms.", "Electrons between the atoms, as in an electride, count as an atom's unless the density has a maximum there.", "The remaining notes are on the crystal's structure and ground state.", "r²SCAN puts the magnetic metals Cr, Fe and Co too low in energy beside many of their compounds, so one that has been made can seem unstable, most of all where that element is among its competing phases.", "r²SCAN can give a metal moments that are too large, or that the real one lacks, and can choose the wrong order."], "structure": {"cell": {"a": 3.149, "c": 6.207}, "sites": [["Sc", "1a", 0, 0, 0], ["Ti", "1b", 0, 0, 0.5], ["Fe", "2h", 0.5, 0.5, 0.2848]], "relaxed_in": "r²SCAN", "starting_structure": "a calculated one from the Alexandria database"}, "values": {"mean_charges_e": {"Sc": 1.39, "Ti": 1.15, "Fe": -1.27}, "mean_basin_volumes_Å3": {"Sc": 11.5, "Ti": 10.7, "Fe": 19.7}}, "ground_state": {"method": "r²SCAN", "program": "our DFT code", "energy_above_hull_meV_per_atom": 138, "magnetic_order": "ferrimagnetic"}, "run_times": {"this_property": ["Our DFT code, r²SCAN single point with Bader charges (4 atoms, 3,388 k-points, spin-polarised): 87 s on 4 vCPUs (Intel Xeon)."]}}